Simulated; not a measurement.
{"formula": "MgWO4", "space_group": "P2/c", "property": "core-level binding energy in X-ray photoemission", "of": {"line": "W 4f7/2"}, "method": {"name": "HSE06 without the valence electrons' spin–orbit coupling, with a core electron taken out of one atom in a supercell of 48 atoms, and the valence electrons relaxed (ΔSCF)", "program": "dft", "known_error": "In our tests without moments, this calculation in HSE06 put 15 measured lines of elements past Ti too low by 0.4 to 2.8 eV, so only differences between one element's crystals should be set against measurements."}, "notes": ["The hole leaves the supercell charged. The DFT code adds 0.63 eV for its periodic images, with the electrons' permittivity of 3.7 to 4.6 that it gives in r²SCAN.", "Counted from the valence band's top, an energy tells as much of that top as of the atom's charge, and a spectrum that is counted from the Fermi level would lie higher.", "The energies are the calculation's own, with no measured line to set their scale. In the supercell, the DFT code's search for a lower state of the electrons was off. Satellites, vibrations and surfaces are left out.", "The remaining notes are on the crystal's structure and ground state.", "In a wide-gap oxide of Ti, V, Nb, Ta, Mo or W, the gap in r²SCAN is typically 0 to 15% below the measured edge of absorption, by our tests."], "caution": "The crystal's structure or ground state is in some doubt; see the notes after the results.", "values": {"binding_energy_from_the_valence_band_top_eV": 32.31, "counted_from": "the valence band's top"}, "structure": {"cell": {"a": 4.685, "b": 5.687, "c": 4.923, "beta": 90.5}, "sites": [["Mg", "2e", 0, 0.1712, 0.25], ["W", "2f", 0.5, 0.6827, 0.25], ["O", "4g", 0.243, 0.1229, 0.5995], ["O", "4g", 0.284, 0.3925, 0.0634]], "relaxed_in": "r²SCAN", "starting_structure": "a measured one from the Crystallography Open Database"}, "ground_state": {"method": "r²SCAN", "program": "dft", "energy_above_hull_meV_per_atom": 0, "magnetic_order": "none"}, "notes_on_the_results": {"notes": ["The same calculation in plain r²SCAN gives 33.33 eV. Part of that difference is the core's own, and alike in all of the element's crystals.", "The remaining notes are on the crystal's structure and ground state.", "Only estimates put some other structures of this formula higher, so one may still be lower. They rest partly on a stored DFT result in the DFT code's r²SCAN, and partly on a structure that a learned potential relaxed, and DFT didn't."]}, "run_times": {"this_property": ["HSE06 single point (12 atoms, 32 k-points): 15 s on 16 vCPUs (AMD EPYC).", "r²SCAN DFPT permittivity and Born charges with their ground state (12 atoms, 72 k-points, 288-point k-mesh for the field's response in a reduced basis): 76 s on 16 vCPUs (Intel Xeon).", "pydefect, image-charge correction: 2 s on 4 vCPUs (AMD EPYC).", "HSE06 ΔSCF core-level binding energy from a ground state and a spin-polarised core-hole run (48 atoms, 2×2×2 k-mesh): 4.8 min on 16 vCPUs (AMD EPYC).", "r²SCAN single point (12 atoms, 32 k-points): 2 s on 4 vCPUs (AMD EPYC).", "r²SCAN ΔSCF core-level binding energy from a ground state and a spin-polarised core-hole run (48 atoms, 2×2×2 k-mesh): 19 s on 16 vCPUs (AMD EPYC).", "Together these used 1.8 vCPU-hours."]}}